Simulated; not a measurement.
{"formula": "PbBrF", "space_group": "P4/nmm", "property": "orbital make-up of the electronic states", "method": {"name": "r²SCAN, with Löwdin's projections of the states", "program": "our DFT code", "known_error": "In our tests on 61 crystals, our DFT code and VASP agreed within 0.05 eV on a centre and 1 point on a share nine times in ten, but another choice of orbitals often changes a share by 10 to 60% of itself, and typically moves a centre by 0.1 eV, or by 0.3 for an early metal's d and 0.7 for a metal's p."}, "notes": ["Our DFT code projects the states on free atoms' orbitals, made orthogonal by Löwdin's method, and our own script averages over energy, so counts and shares are approximate.", "A shell's centre is the mean energy of the middle 80% of its filled states, over all its element's atoms, and its marks are the means around their 10% and 90% points. Its count includes its share of the bonds, so a formally empty shell has one too.", "What a shell has below the lowest energy that is counted, as in the 2s bands of N, O and F, is left out, so its count can be short.", "Energies are from the valence-band top, and states are counted down to −12 eV, or −17 for Pb 6s. A shell may have gaps between its marks, so its centre is a mean and needn't be a level. Weight in a distant band can pull a mark far out, and the centre too.", "The shares of the highest filled and the lowest empty state are means over any states that are degenerate with them. Those within 0.3 eV can differ, since a flatter band nearby can outweigh that state.", "The rest of the states lies in shells that aren't named, such as most elements' outer s, or in no orbital, as between the atoms.", "These states are calculated without spin–orbit coupling, which would split Br 4p and Pb 6p.", "The remaining notes are on the crystal's structure and ground state.", "Without spin–orbit coupling, the gap in r²SCAN of a halide of Tl or Pb is typically about 10% too narrow.", "With spin–orbit coupling a gap in r²SCAN is usually too narrow, so it needn't be nearer the real one than the gap without."], "values": {"filled_shells": {"Pb 6s": {"electrons_per_atom": 1.9, "centre_eV": -5.9, "lower_mark_eV": -7.3, "upper_mark_eV": -0.9}, "Pb 6p": {"electrons_per_atom": 0.9, "centre_eV": -3.14, "lower_mark_eV": -4.5, "upper_mark_eV": -1.1}, "Br 4p": {"electrons_per_atom": 5.4, "centre_eV": -1.24, "lower_mark_eV": -3.1, "upper_mark_eV": -0.4}, "F 2p": {"electrons_per_atom": 5.6, "centre_eV": -3.7, "lower_mark_eV": -5.5, "upper_mark_eV": -2.3}}, "shares_within_0.3_eV_of_the_valence_band_top_percent": {"Br 4p": 82, "Pb 6s": 12, "F 2p": 4, "Pb 6p": 1, "the rest": 1}, "shares_within_0.3_eV_of_the_conduction_band_bottom_percent": {"Pb 6p": 86, "Br 4p": 2, "Pb 6s": 1, "F 2p": 1, "the rest": 10}, "shares_of_the_highest_filled_state_percent": {"Br 4p": 90, "Pb 6s": 9, "Pb 6p": 1}, "shares_of_the_lowest_empty_state_percent": {"Pb 6p": 88, "Pb 6s": 1, "the rest": 11}}, "structure": {"origin_choice": 2, "cell": {"a": 4.177, "c": 7.746}, "sites": [["Pb", "2c", 0.25, 0.25, 0.1886], ["Br", "2c", 0.25, 0.25, 0.6535], ["F", "2a", 0.75, 0.25, 0]], "relaxed_in": "r²SCAN", "starting_structure": "a measured one from the Crystallography Open Database"}, "ground_state": {"method": "r²SCAN", "program": "our DFT code", "energy_above_hull_meV_per_atom": 0, "magnetic_order": "none"}, "run_times": {"this_property": ["Our DFT code, r²SCAN single point with density of states (6 atoms, 144 k-points, 1,183-point k-mesh for the density of states): 15 s on 4 vCPUs (AMD EPYC)."]}}